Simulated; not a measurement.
{"formula": "Mn2(TeO3)Br2", "space_group": "P2_1/m", "property": "electric field gradients and quadrupole couplings", "method": {"name": "r²SCAN+U+rVV10 (U = 1.7 eV on Mn)", "program": "dft", "known_error": "In our tests on 74 crystals, none a known magnet or with a U, 83 quadrupole couplings lay typically 10% from the measured ones, but small ones can be far off, and in four salts with nearly degenerate d orbitals Fe's Mössbauer splittings were mostly 1.6 to 3 times too large."}, "notes": ["The gradients are for atoms at rest. Vzz is the tensor's principal value of largest size. A coupling is the size of eQVzz/h, for the isotope's tabulated quadrupole moment Q (Stone, IAEA, INDC(NDS)-0833, 2021). A site's number counts its element's sites in the structure's order.", "Spin–orbit coupling is left out, which can move the gradients at and beside Te. In our tests it moved some heavy elements' by next to nothing, and Bi's in Bi₂Se₃ by over half.", "The gradients are those of the magnetic state, whose order, uneven filling of the orbitals or slight distortion can give a site a gradient or an asymmetry that the structure's symmetry forbids. Where it makes a site's atoms differ, the largest is given. An NQR line leaves out the hyperfine field of that order, which would split it.", "The remaining notes are on the crystal's structure and ground state.", "In our tests on oxides of divalent Mn or Ni, the gap in r²SCAN with a U was mostly too narrow, by up to 1.8 eV.", "r²SCAN+U+rVV10 can choose the wrong magnetic order, or give one to a crystal that really has none."], "caution": "Some of these results are doubtful; see the notes after them.", "values": {"sites": {"Mn1": {"Vzz_1e21_V_per_m2": 4.43, "asymmetry": 0.87, "isotope": "55Mn", "quadrupole_coupling_size_MHz": 35.3, "highest_NQR_line_MHz": 9.56}, "Mn2": {"Vzz_1e21_V_per_m2": 6.45, "asymmetry": 0.89, "isotope": "55Mn", "quadrupole_coupling_size_MHz": 51.5, "highest_NQR_line_MHz": 13.9}, "O1": {"Vzz_1e21_V_per_m2": 9.65, "asymmetry": 0.24, "isotope": "17O", "quadrupole_coupling_size_MHz": 5.97, "highest_NQR_line_MHz": 1.77}, "O2": {"Vzz_1e21_V_per_m2": 11.3, "asymmetry": 0.56, "isotope": "17O", "quadrupole_coupling_size_MHz": 6.98, "highest_NQR_line_MHz": 1.99}, "Te": {"Vzz_1e21_V_per_m2": -43.4, "asymmetry": 0.1}, "Br1": {"Vzz_1e21_V_per_m2": 13.8, "asymmetry": 0.56, "Vzz_axis": "at 15° to its shortest bond (to Mn)", "isotope": "79Br", "quadrupole_coupling_size_MHz": 103, "highest_NQR_line_MHz": 54.3}, "Br2": {"Vzz_1e21_V_per_m2": 9.49, "asymmetry": 0.32, "Vzz_axis": "towards a neighbouring Mn", "isotope": "79Br", "quadrupole_coupling_size_MHz": 70.8, "highest_NQR_line_MHz": 36.0}}}, "structure": {"cell": {"a": 5.418, "b": 6.863, "c": 8.382, "beta": 106.15}, "sites": [["Mn", "2a", 0, 0, 0], ["Mn", "2e", 0.2862, 0.25, 0.7995], ["O", "2e", 0.2646, 0.25, 0.0732], ["O", "4f", 0.2647, 0.546, 0.8555], ["Te", "2e", 0.5969, 0.25, 0.242], ["Br", "2e", 0.1589, 0.25, 0.4773], ["Br", "2e", 0.754, 0.25, 0.7589]], "relaxed_in": "r²SCAN+U+rVV10 (U = 1.7 eV on Mn)", "starting_structure": "a guess, made by putting other elements into another crystal's structure, and relaxing or resizing it with learned potentials"}, "ground_state": {"method": "r²SCAN+U+rVV10", "program": "dft", "energy_above_hull_meV_per_atom": 11, "magnetic_order": "antiferromagnetic"}, "notes_on_the_results": {"notes": ["By Löwdin's projections, Br1's p orbital along the axis of Vzz holds 1.80 electrons, and the two across it 1.91 each on average; Br2's p orbital along the axis of Vzz holds 1.81 electrons, and the two across it 1.88 each on average. These counts move charge from anions to cations, so they compare only between sites with like neighbours, and to about 0.03 electron. In our tests an imbalance of under 0.2 electron followed the gradient poorly.", "Where the asymmetry is near 1, Vzz's sign and axis say little."]}, "run_times": {"this_property": ["r²SCAN+U+rVV10 single point with electric field gradients (32 atoms, 72 k-points, spin-polarised): 70 s on 16 vCPUs (Intel Xeon).", "r²SCAN+U+rVV10 single point (32 atoms, 72 k-points, spin-polarised): 1.7 min on 16 vCPUs (Intel Xeon).", "Together these used 46 vCPU-minutes."]}}